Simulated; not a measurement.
{"formula": "Ca6Al2Sb", "space_group": "Immm", "property": "electric field gradients and quadrupole couplings", "method": {"name": "r²SCAN", "program": "dft", "known_error": "In our tests on 74 crystals, 83 quadrupole couplings of various elements lay typically 10% from the measured ones, and within 25% four times in five, though small ones can be far off."}, "notes": ["The gradients are for atoms at rest. Vzz is the tensor's principal value of largest size. A coupling is the size of eQVzz/h, for the isotope's tabulated quadrupole moment Q (Stone, IAEA, INDC(NDS)-0833, 2021). A site's number counts its element's sites in the structure's order.", "Spin–orbit coupling is left out, which can move the gradients at and beside Sb. In our tests it moved some heavy elements' by next to nothing, and Bi's in Bi₂Se₃ by over half."], "structure": {"cell": {"a": 10.056, "b": 10.217, "c": 11.197}, "sites": [["Ca", "8l", 0, 0.2907, 0.2418], ["Ca", "8m", 0.2065, 0, 0.1721], ["Ca", "8n", 0.2679, 0.318, 0], ["Al", "4g", 0, 0.1349, 0], ["Al", "4i", 0, 0, 0.3857], ["Sb", "2b", 0, 0.5, 0.5], ["Sb", "2d", 0.5, 0, 0.5]], "relaxed_in": "r²SCAN", "starting_structure": "a calculated one from the Alexandria database"}, "values": {"sites": {"Ca1": {"Vzz_1e21_V_per_m2": 1.06, "asymmetry": 0.43, "isotope": "43Ca", "quadrupole_coupling_size_MHz": 1.04, "highest_NQR_line_MHz": 0.219}, "Ca2": {"Vzz_1e21_V_per_m2": -0.72, "asymmetry": 0.46, "isotope": "43Ca", "quadrupole_coupling_size_MHz": 0.713, "highest_NQR_line_MHz": 0.149}, "Ca3": {"Vzz_1e21_V_per_m2": -3.25, "asymmetry": 0.48, "isotope": "43Ca", "quadrupole_coupling_size_MHz": 3.21, "highest_NQR_line_MHz": 0.671}, "Al1": {"Vzz_1e21_V_per_m2": 2.09, "asymmetry": 0.38, "isotope": "27Al", "quadrupole_coupling_size_MHz": 7.41, "highest_NQR_line_MHz": 2.16}, "Al2": {"Vzz_1e21_V_per_m2": -2.4, "asymmetry": 0.42, "isotope": "27Al", "quadrupole_coupling_size_MHz": 8.51, "highest_NQR_line_MHz": 2.47}, "Sb1": {"Vzz_1e21_V_per_m2": -3.46, "asymmetry": 0.31, "Vzz_axis": "along a", "isotope": "121Sb", "quadrupole_coupling_size_MHz": 45.5, "highest_NQR_line_MHz": 13.4}, "Sb2": {"Vzz_1e21_V_per_m2": -9.25, "asymmetry": 0.66, "Vzz_axis": "along a", "isotope": "121Sb", "quadrupole_coupling_size_MHz": 121, "highest_NQR_line_MHz": 34.0}}}, "ground_state": {"method": "r²SCAN", "program": "dft", "energy_above_hull_meV_per_atom": 96, "magnetic_order": "none"}, "notes_on_the_results": {"notes": ["By Löwdin's projections, Sb1's p orbital along the axis of Vzz holds 1.41 electrons, and the two across it 1.40 each on average; Sb2's p orbital along the axis of Vzz holds 1.43 electrons, and the two across it 1.32 each on average. These counts move charge from anions to cations, so they compare only between sites with like neighbours, and to about 0.03 electron. In our tests an imbalance of under 0.2 electron followed the gradient poorly.", "At Ca1, Ca2, Ca3, Al1 and Al2, a coarser mesh of k-points may change the gradient by up to a quarter, or by 0.04 × 10²¹ V/m² where it is small."]}, "run_times": {"this_property": ["r²SCAN single point with electric field gradients, 2 runs (18 atoms): 16 s (7×7×7 k-mesh) and 24 s (192 k-points) on 16 vCPUs.", "r²SCAN single point (18 atoms, 192 k-points): 17 s on 16 vCPUs (AMD EPYC).", "Together these used 15 vCPU-minutes."]}}